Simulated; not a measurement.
{"film": "amorphous In–Si oxide (In:Si = 5:1)", "defect": "an oxygen vacancy", "series": "Oxygen vacancies in amorphous In–Si oxide (In:Si = 5:1), from site to site", "method": "Plane-wave PAW DFT in our DFT code, at the one k-point (¼, ¼, ¼) and at the film's own fixed lattice. r²SCAN found the structures, with the middle of a smooth cutoff at 330 eV in the searches and then at 540 eV. HSE06, DD-PBE0 and HISS are single points at those structures, at 510 eV. DD-PBE0 has 1/ε∞ = 0.274 of exact exchange, by the film's calculated ε∞, and HISS is a double range-separated hybrid. An even number of electrons was relaxed without spin, and then tested for a lower magnetic state in r²SCAN, but in the hybrids only at saddles with a narrow gap. \"HSE06, relaxed\" is no single point, but has each structure converged again in HSE06. At each charge DFT relaxed starting structures about the site, and for a full shell that stayed there a learned potential proposed more. The lowest form at the site was taken, which needn't be the lowest in the cell. Where hops were searched, it then settled, step by step, into any lower minimum that it reaches with its electrons kept, either over less than 0.2 eV or, if that minimum is no hop away, by a way no higher than its lowest hop. Values are for the settled form unless they say otherwise. A vacancy lies at that O site of the perfect film which is left over when all O are matched to those by the least movement, so it can move while trapped electrons stay on some of the same metals. An ionised one often settles at another site, and its main level then includes that move. Annealing, which wasn't done, would let an ionised one find lower sites and the glass close up further about it, and so raise its levels. Where no other start held two electrons, some moved metals or an O by 1 to 3 Å to make room for them, and how fast such a form arises is unknown. A formation energy has the Fermi level at the conduction edge, counts O from ½O₂ and H from ½H₂ at rest, and has Kumagai and Oba's correction for a charge's images. A level (q/q′) is the Fermi level at which those charges tie. Levels are counted from the same method's conduction edge in the perfect cell, with its atoms at rest, so a negative one is in the gap and a positive one in the band. That edge is at Γ, from a 2×2×2 mesh. Electrons that spread over more than a quarter of the atoms are the band's, and give no value. Atoms' shares and charges, lengths and harmonic wavenumbers are r²SCAN's. A free energy adds the ideal gas and three modes for each atom that comes or goes, and no other change in the film's vibrations or edges. To see whether the glass itself had relaxed, each full shell's form was undone, with any missing O put back in the best of up to 25 holes. A form one hop away wasn't, and may include such a gain. It's the end of one of the lowest few hops, and others may end lower. A metal counts as bonded to O and to H within 2.65 and 2.45 Å for In and 2.15 and 1.95 Å for Si. A bond to O is broken or made if it passes that by 0.15 Å on both sides. Coordinates are in Å from the O, the vacant site, the H or the middle of two H.", "film's_making": "The film is modelled by 6 cubic and periodic cells of 155 atoms, with no surface and no hydrogen of their own. They're fully oxidised (In at +3, Si at +4), so no cation dopes them, and they have no carriers. A learned potential cooled each from a melt, at 30 K/ps from 1,900 to 700 K, at no pressure. Its cations began mixed at random, and cells so small can't show whether they would separate. r²SCAN relaxed the cells to zero pressure, though a cube keeps a shear stress, mostly of 1 to 2 GPa, and aged them: it put a vacancy (neutral, and +2) or a proton at each O, or a hydride beside each metal atom, relaxed, undid that and relaxed again, and kept forms that were over 0.04 eV lower with no O–O or metal–metal bond. A wider search can still find lower ones. A sputtered or ALD film isn't made so, and its structure may differ.", "known_errors": "A random sample of defects was repeated, across some tens of amorphous oxides of In or Sn with various other cations. At the same structures, 34 r²SCAN levels differed in VASP by 0.03 eV, and 70 formation energies by 0.05 (root mean squares; 2 and 4% of the gap). From each method's conduction edge, 136 levels lay on average 0.53 eV higher in r²SCAN than in the RPA with G₀W₀'s edge, and 0.38 higher in HSE06 (20 and 14% of G₀W₀'s gap). DD-PBE0's and HISS's differed from the RPA's by 2 and 4% of it (root mean squares), though their gaps are 19 and 23% wider. None of those was a one-electron level, or that of a hydroxyl's own search. The following tests are of the same methods in amorphous In–Ga–Zn oxides, and not in this film. At 34 sites r²SCAN's search was repeated with twice the effort and another seed. Of their 60 forms, 49 kept their energy within 0.05 eV. Seven came out lower, by up to 0.4 eV (about 30% of r²SCAN's gap), and four higher, by up to 0.75. Forms in five compositions were relaxed again in cells eight times as large, in r²SCAN at the lower cutoff and with no new search. Some bare vacancies then gave their electrons to the band, and fell by 0.4 to 1.5 eV (30% of r²SCAN's gap or more), so the small cell can hold forms that a film wouldn't. They were all three neutral ones whose filled level lay within 0.3 eV of the conduction edge, three of 13 from there to 0.7, and seven of nine at +1 within 0.6, but none of 13 deeper forms. With electrons kept at the defect, 39 levels moved by 0.05 eV (root mean square; 4% of that gap), and 81 formation energies by 0.06, but 20 others, in which more than five atoms move over 0.5 Å, by 0.18 (15%). Where the ionised vacancy barely stays at its site, how far it settles depends on the search. ", "lab_check": "Nothing that this method gives for defects in this film has been checked against measurements. Against six measured amorphous oxides with Sn or Mg, HSE06's gaps were on average 31% too narrow, and HISS's and DD-PBE0's 12 and 15% off (root mean squares). What follows is of the same method in oxides of In, Ga and Zn alone. We found no measured thermodynamic level or formation energy of this defect in an amorphous film, so those and their trends with composition are unchecked. In crystalline ZnO, each method makes the vacancy deep, with no stable +1 charge, as is observed. Its filled level's depth there was 32% (1.0 eV) less than its absorption peak's energy in HSE06, which misses our bar of 0.8 eV, and 9 to 11% less in DD-PBE0 and HISS. With no bar set, 53 neutral vacancies' filled levels in amorphous InGaZnO₄ were compared with the mean optical depths of states in two sorts of transistor, which were put down to vacancies only by comparison with DFT. On average HSE06's were 17 and 31% too shallow, DD-PBE0's 36 and 13% too deep, and HISS's within 15%. HSE06's gap of amorphous InGaZnO₄ is 21% under measured ones, and DD-PBE0's and HISS's are 8 to 9% over.", "cell": {"atoms": "In50 Si10 O95", "side_Å": 12.69, "film's_density_g/cm³": 6.14}, "site": "cell 5, site 121 (In3), an O that was chosen at random, apart from its cell's others", "that_O_in_the_perfect_film": {"its_metals_(and_how_many_O_each_has)": "In at 2.06 Å (5 O), In at 2.14 Å (5 O), In at 2.16 Å (5 O)", "Bader_charge_e": -1.29, "electron's_potential_energy_over_the_mean_at_O_eV": -0.13, "atoms_within_3.5_Å_xyz": "O 0.00 0.00 0.00; In -1.79 0.90 -0.48; In -0.04 -2.03 0.65; In 1.92 0.86 -0.49; O -0.97 1.33 2.47; In 1.01 0.66 2.73; O 1.56 -2.46 -0.65; O 1.64 0.49 -2.51; O -0.69 2.31 -1.91; O 0.93 -1.51 2.52; O 2.63 0.72 1.46; In 1.54 -1.51 -2.48; O -1.43 -2.95 -0.67; O 1.76 2.97 -0.51; O -1.67 -2.37 1.95"}, "cell's_gap_eV": {"r²SCAN": 1.48, "HSE06": 2.53, "DD-PBE0": 3.47, "HISS": 3.5, "HSE06, relaxed": 2.61}, "calculated_static_permittivity_in_the_correction": 13.7, "charges": [{"charge": "+2", "starting_structures": "26, of which 6 went to another place or bonding", "film's_change": {"furthest_move": "O by 1.25 Å", "move_over_0.5_Å": "14 O and 10 In", "bonds_broken": "9 In–O", "bonds_made": "13 In–O"}, "atoms_within_3.5_Å_xyz": "O -1.21 0.60 1.50; In -2.00 1.05 -0.36; In 0.70 0.49 2.55; O 1.42 0.37 -2.33; In 2.51 1.30 -0.86; O 2.51 0.94 1.29; O -0.71 2.32 -1.77; O 0.94 -1.55 2.46; In 1.84 -1.62 -1.99; In 0.06 -3.05 1.08; O -1.35 -2.90 -0.52; O 1.68 -2.98 -0.43", "formation_energy_eV": {"r²SCAN": 3.55, "HSE06": 3.87, "DD-PBE0": 4.73, "HISS": 5.17, "HSE06, relaxed": 3.95}, "of_which_the_images'_correction_in_r²SCAN_eV": 0.24, "a_lower_form_one_hop_away": {"hop": "the vacancy moves", "barrier_in_r²SCAN_eV": 1.16, "formation_energy_eV": {"r²SCAN": 3.36, "HSE06": 3.5, "DD-PBE0": 4.35, "HISS": 4.66, "HSE06, relaxed": 3.56}}}, {"charge": "+1", "starting_structures": "6, of which 1 gave electrons to the conduction band", "trapped_electrons": {"of_the_highest_filled_level": "In with 4 O has 44% (and gains 0.52 e)"}, "film's_change": {"furthest_move": "In by 0.86 Å", "move_over_0.5_Å": "2 In", "bonds_made": "2 In–O"}, "trapped_electrons'_Kohn–Sham_level_eV": {"r²SCAN": -0.57, "HSE06": -1.01, "DD-PBE0": -1.84, "HISS": -1.55, "HSE06, relaxed": -1.05}, "formation_energy_eV": {"r²SCAN": 3.74, "HSE06": 3.83, "DD-PBE0": 4.27, "HISS": 4.62, "HSE06, relaxed": 3.87}, "of_which_the_images'_correction_in_r²SCAN_eV": 0.07}, {"charge": "0", "starting_structures": "34", "trapped_electrons": {"of_the_highest_filled_level": "In with 3 O has 21% (and gains 0.59 e), In with 4 O has 19% (and gains 0.57 e)", "closest_of_those_metals": "In–In at 2.80 Å, against 3.71 in the perfect film"}, "film's_change": {"furthest_move": "In by 0.98 Å", "move_over_0.5_Å": "2 In and 1 O", "bonds_broken": "2 In–O", "bonds_made": "2 In–O"}, "atoms_within_3.5_Å_xyz": "In 0.96 1.10 -0.56; In -1.82 0.83 -0.32; O 2.29 0.63 1.09; O -1.02 1.30 2.35; In 0.97 0.60 2.69; O 1.64 0.50 -2.41; In 0.07 -2.90 0.89; O 0.91 -1.58 2.49; O 1.61 -2.70 -0.51; In 1.84 -1.50 -2.17; O -1.40 -2.92 -0.64; O -0.50 2.56 -2.12", "trapped_electrons'_Kohn–Sham_level_eV": {"r²SCAN": -1.3, "HSE06": -1.92, "DD-PBE0": -2.78, "HISS": -2.54, "HSE06, relaxed": -1.95}, "formation_energy_eV": {"r²SCAN": 3.33, "HSE06": 3.2, "DD-PBE0": 3.25, "HISS": 3.65, "HSE06, relaxed": 3.21}}], "level_(+2/0)_from_the_conduction_edge_eV": {"r²SCAN": -0.11, "HSE06": -0.33, "DD-PBE0": -0.74, "HISS": -0.76, "HSE06, relaxed": -0.37}, "that_level_with_the_lower_forms_one_hop_away_eV": {"r²SCAN": -0.02, "HSE06": -0.15, "DD-PBE0": -0.55, "HISS": -0.5, "HSE06, relaxed": -0.17}, "stable_charge_at_the_conduction_edge,_before_any_hop": {"r²SCAN": "0", "HSE06": "0", "DD-PBE0": "0", "HISS": "0", "HSE06, relaxed": "0"}, "those_methods_agree_on_it": true, "levels_with_every_charge_at_the_chosen_site_eV": {"(+2/+1)": {"r²SCAN": 0.19, "HSE06": -0.04, "DD-PBE0": -0.45, "HISS": -0.55, "HSE06, relaxed": -0.08}, "(+1/0)": {"r²SCAN": -0.42, "HSE06": -0.63, "DD-PBE0": -1.02, "HISS": -0.97, "HSE06, relaxed": -0.66}}, "correlation_energy_U_there,_the_second_electron's_level_less_the_first's_eV": {"r²SCAN": -0.61, "HSE06": -0.59, "DD-PBE0": -0.56, "HISS": -0.42, "HSE06, relaxed": -0.58}, "notes": ["At charge +1, in r²SCAN, the highest filled level lies over the conduction edge or within 0.6 eV of it, so in a larger cell the band may take its electrons."], "note_on_the_runs": "A run of rough relaxations has up to four, with the time of all and the steps of the longest.", "run_times": ["rough r²SCAN relaxations of a search, in our DFT code, 38 runs (154 to 155 atoms): 44 to 1,949 s each on 4 vCPUs (AMD EPYC, Intel Xeon).", "relaxations with a learned potential, and not DFT, 2 runs (154 atoms): 7 to 8 s each on one shared H100.", "r²SCAN relaxation and single point, in our DFT code, 4 runs (154 to 155 atoms): 228 to 474 s each on 8 vCPUs (AMD EPYC, Intel Xeon).", "single points in HSE06, DD-PBE0, HISS, with the search for lower states, in our DFT code, 4 runs (154 to 155 atoms): 38 to 68 s each on one H100.", "HSE06 relaxation and single point, in our DFT code, 4 runs (154 to 155 atoms): 20 to 33 s each on one H100.", "the molecule O₂ in each method, in our DFT code (2 atoms): 195 s on 8 vCPUs (AMD EPYC).", "r²SCAN force constants by finite differences, in our DFT code (155 atoms): 443 s on 8 vCPUs (Intel Xeon).", "single points in r²SCAN, HSE06, DD-PBE0, HISS, with the search for lower states, in our DFT code (155 atoms): 107 s on one H100.", "single points in HSE06, with the search for lower states, in our DFT code (155 atoms): 32 s on one H100."]}